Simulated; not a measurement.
{"formula": "HfZnGe2", "space_group": "P4/nmm", "property": "optical response and colour of a metal", "method": {"name": "r²SCAN", "program": "dft", "known_error": "In our tests on 21 metals, its reflectance near 633 nm missed the measured one by 4 percentage points in the median, but by 19 to 28 in copper, TiN and AuAl₂, and in an earlier test by 38 in VN."}, "notes": ["The spectrum is that of independent particles, without local fields or spin–orbit coupling. The free electrons' damping isn't calculated, but taken as 0.1 eV. The transitions between bands are smeared by 0.1 eV, and their lifetimes, which would smooth peaks and dips, are left out.", "A reflectance is a flat surface's at normal incidence, and the colour is that of its mirror reflection in daylight. They and ε are means over polarisations. The film is free-standing and has that mean ε, and the sunlight is AM1.5G. The sphere is far smaller than the wavelength, and a value for a range is a mean over photon energy. The dip is the lowest clear local minimum from 390 to 750 nm, and its place is only rough.", "The lowest plasmon is taken as the first energy at which ε₁ rises through zero with an ε₂ under 2, or under 5 if that zero is sharp. The strongest peak of energy loss can lie far higher. Over 8 eV ε₁ often grazes zero, so the plasmon can be many eV wide, and another zero could have counted. Its energy hasn't been tested against measurement."], "structure": {"origin_choice": 2, "cell": {"a": 3.79, "c": 9.409}, "sites": [["Hf", "2c", 0.25, 0.25, 0.2719], ["Zn", "2a", 0.75, 0.25, 0], ["Ge", "2b", 0.75, 0.25, 0.5], ["Ge", "2c", 0.25, 0.25, 0.807]], "relaxed_in": "r²SCAN", "starting_structure": "a calculated one from the Alexandria database"}, "values": {"unscreened_plasma_energy_of_free_electrons_eV": 3.1, "least_unscreened_plasma_energy_over_polarisations_eV": 1.85, "polarisation_of_plasmon_and_onset": "across c", "lowest_plasmon_eV": 18.52, "interband_onset_eV": null, "reflectance_percent": {"450 nm": 51, "550 nm": 53, "633 nm": 57, "650 nm": 57}, "permittivity_at_633_nm": {"ε1": 2.9, "ε2": 27}, "dip_in_reflectance": {"wavelength_nm": 490, "reflectance_percent": 51}, "interband_ε2": {"0.5 eV": 76, "0.75 eV": 43, "1 eV": 29, "1.25 eV": 27, "1.5 eV": 29, "2 eV": 26, "3 eV": 21, "5 eV": 14}, "colour_CIELAB": {"L*": 78, "a*": 2, "b*": 2, "C*": 3}, "sunlight_absorbed_by_an_opaque_piece_percent": 42, "daylight_through_a_10_nm_film_percent": 19, "width_of_hyperbolic_range_eV": 0.0, "absorption_of_a_small_sphere_in_water_um2_per_um3": {"400 to 700 nm": 10, "700 to 1350 nm": 4.1}, "mean_interband_ε2_from_800_to_2500_nm": 37}, "ground_state": {"method": "r²SCAN", "program": "dft", "energy_above_hull_meV_per_atom": 6, "magnetic_order": "none"}, "notes_on_the_results": {"notes": ["The free electrons' plasma energy is 3.10 eV (3.6 across c and 1.9 along c). The plasmon is given for light polarised across c, where the crystal conducts best. That polarisation's ε₁ first rises through zero at 1.19 eV, but with an ε₂ of 25 that is too damped to count as a plasmon. The lowest zero that is sharp, or has little loss, is the plasmon at 18.52 eV.", "For light polarised across c, the ε₂ of the transitions between bands is already over 1 at 0.3 eV, the lowest energy that is looked at, so no onset is given. A clear window, in which it stays under 1 just above the plasmon, is looked for only where the plasmon lies under 5 eV.", "At 633 nm, depending on the polarisation, it reflects 54% across c and 61% along c, a contrast of 7 points.", "The absorption of a small sphere of it in water has no strong, clear peak between 0.5 and 5 eV, but rises to 35 μm² per μm³ by 5 eV. The sphere's plasmon needs ε₁ near −3.5 and a small ε₂.", "From 0.3 eV, the lowest energy that is looked at, to 1.19 eV, ε₁ is negative for one polarisation and positive for another, and that is the widest of several such stretches. But to count as hyperbolic it has to be larger in size than ε₂ in both, and no such range is 0.05 eV wide. Within that stretch it comes nearest at 0.76 eV, where ε is −32 + 51i across c and 33 + 30i along c."]}, "run_times": {"this_property": ["r²SCAN single point with independent-particle optics (8 atoms, 432 k-points, 51 empty bands, k·p interpolation between the k-points): 40 min on 4 vCPUs (AMD EPYC)."]}}